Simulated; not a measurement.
{"formula": "SrMgPdGa", "space_group": "R3m", "property": "Bader charges", "method": {"name": "r²SCAN, with Bader's analysis of the density", "program": "our DFT code", "known_error": "In our tests on over 100 crystals, our DFT code's and VASP's mean charges of an element differed by 0.01 e in the median, and by about 0.3 e at most, in perchlorates, where our DFT code's match a calculation with all the electrons."}, "notes": ["A Bader charge is not an oxidation state: in a salt it's usually smaller, and in an alloy it also counts how the atoms share the space.", "Our own script averages the atoms' charges, and gives any maximum of the density on a bond between two like atoms of a non-metal or metalloid to those atoms.", "Electrons between the atoms, as in an electride, count as an atom's unless the density has a maximum there."], "caution": "The crystal's structure or ground state is in some doubt; see the notes after the results.", "values": {"mean_charges_e": {"Sr": 1.36, "Mg": 1.45, "Pd": -1.83, "Ga": -0.99}, "mean_basin_volumes_Å3": {"Sr": 22.7, "Mg": 8.2, "Pd": 36.1, "Ga": 32.3}}, "structure": {"cell": {"a": 4.571, "c": 16.447}, "sites": [["Sr", "3a", 0, 0, 0], ["Mg", "3a", 0, 0, 0.4871], ["Pd", "3a", 0, 0, 0.8167], ["Ga", "3a", 0, 0, 0.1965]], "relaxed_in": "r²SCAN", "starting_structure": "a calculated one from the Alexandria database"}, "ground_state": {"method": "r²SCAN", "program": "our DFT code", "energy_above_hull_meV_per_atom": 70, "magnetic_order": "ferromagnetic"}, "notes_on_the_results": {"notes": ["The remaining notes are on the crystal's structure and ground state.", "DFT often gives a metal weak moments that the real one lacks, so this one's may not be real."]}, "run_times": {"this_property": ["Our DFT code, r²SCAN single point with Bader charges (4 atoms, 2,560 k-points, spin-polarised): 27 s on 16 vCPUs (AMD EPYC)."]}}